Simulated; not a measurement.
{"formula": "Sr7Ca2Al3O12F3", "space_group": "P1", "property": "band gap", "method": {"name": "HSE06, without phonons or spin–orbit coupling, but for the values that name the coupling", "program": "dft"}, "notes": ["Whether the gap is direct is left open, since the calculated cell is nearly 3 copies of a smaller one, whose bands it folds together."], "structure": {"cell": {"a": 6.671, "b": 7.239, "c": 17.315, "alpha": 82.13, "beta": 89.27, "gamma": 63.03}, "sites": [["Sr", "1a", 0, 0, 0], ["Sr", "1a", 0.0033, 1.0014, 0.4964], ["Sr", "1a", 0.1072, 0.442, 0.0276], ["Sr", "1a", 0.221, 0.8863, 0.8055], ["Sr", "1a", 0.337, 0.3307, 0.3297], ["Sr", "1a", 0.3342, 0.3339, 0.8315], ["Sr", "1a", 0.4459, 0.7768, 0.358], ["Sr", "1a", 0.444, 0.4407, 0.5262], ["Sr", "1a", 0.5578, 0.2179, 0.1382], ["Sr", "1a", 0.6667, 0.6641, 0.1654], ["Sr", "1a", 0.668, 0.6681, 0.6638], ["Sr", "1a", 0.7754, 0.1101, 0.6928], ["Sr", "1a", 0.7732, 0.7744, 0.8617], ["Sr", "1a", 0.8913, 0.554, 0.4701], ["Ca", "1a", 0.1123, 0.1105, 0.1928], ["Ca", "1a", 0.2172, 0.2167, 0.64], ["Ca", "1a", 0.5495, 0.5474, 0.9739], ["Ca", "1a", 0.8892, 0.8853, 0.304], ["Al", "1a", 0.1675, 0.6636, 0.1655], ["Al", "1a", 0.1661, 0.666, 0.6651], ["Al", "1a", 0.4945, 0.997, 0.0012], ["Al", "1a", 0.5018, 0.9984, 0.4974], ["Al", "1a", 0.8317, 0.3314, 0.8323], ["Al", "1a", 0.8392, 0.3328, 0.3296], ["O", "1a", 0.0005, 0.708, 0.7475], ["O", "1a", 0.0439, 0.6204, 0.5846], ["O", "1a", 0.0958, 0.1, 0.3404], ["O", "1a", 0.14, 0.4273, 0.1797], ["O", "1a", 0.1959, 0.9009, 0.6504], ["O", "1a", 0.2412, 0.2276, 0.4844], ["O", "1a", 0.288, 0.7074, 0.2467], ["O", "1a", 0.3274, 0.0408, 0.0839], ["O", "1a", 0.3327, 0.6223, 0.082], ["O", "1a", 0.3736, 0.9513, 0.9204], ["O", "1a", 0.4215, 0.4316, 0.6792], ["O", "1a", 0.4745, 0.7651, 0.511], ["O", "1a", 0.5265, 0.2308, 0.9857], ["O", "1a", 0.5711, 0.5607, 0.8207], ["O", "1a", 0.6172, 0.0394, 0.5808], ["O", "1a", 0.6695, 0.9595, 0.4143], ["O", "1a", 0.6768, 0.3704, 0.4129], ["O", "1a", 0.7187, 0.2872, 0.2488], ["O", "1a", 0.7505, 0.763, 0.0156], ["O", "1a", 0.8031, 0.0988, 0.8454], ["O", "1a", 0.8642, 0.5701, 0.3161], ["O", "1a", 0.9119, 0.8974, 0.1543], ["O", "1a", 0.9487, 0.3716, 0.9155], ["O", "1a", 0.9991, 0.2923, 0.7491], ["F", "1a", 0.1615, 0.6719, 0.4123], ["F", "1a", 0.1725, 0.6598, 0.9174], ["F", "1a", 0.4912, 0.0031, 0.7469], ["F", "1a", 0.5032, 0.9979, 0.2485], ["F", "1a", 0.8319, 0.3295, 0.082], ["F", "1a", 0.8427, 0.3284, 0.5831]], "relaxed_in": "r²SCAN", "starting_structure": "a calculated one from the Materials Project"}, "values": {"band_gap_eV": 6.03, "gap_type": null, "least_direct_gap_eV": null, "band_gap_with_spin_orbit_eV": 6.03}, "ground_state": {"method": "r²SCAN", "program": "dft", "energy_above_hull_meV_per_atom": 11, "band_gap_eV": 5.17, "magnetic_order": "none"}, "notes_on_the_results": {"notes": ["Spin–orbit coupling doesn't change the gap in r²SCAN on this structure, and so is taken not to change HSE06's."], "on_the_method": {"known_error": "In our tests on 19 crystals other than halides to which it gave over 6 eV, HSE06 missed the measured gap, mostly an edge of absorption, by 0.65 eV on average, and was usually too narrow."}}, "run_times": {"this_property": ["HSE06 single point with band energies (54 atoms, 9 k-points, bands at 8 k-points): 1.8 min on 32 vCPUs (Intel Xeon).", "r²SCAN+SOC single point with band energies (54 atoms, 16 k-points, with a search for the band edges over many further k-points): 16 min on 16 vCPUs (Intel Xeon).", "Together these used 5.2 vCPU-hours.", "Of these, the runs added for a study of the band edges with spin–orbit coupling (methods run: r²SCAN+SOC) used 4.2 vCPU-hours.", "A calculation may also rest on runs that weren't added for it."]}}